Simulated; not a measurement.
{"formula": "BaIrIn4", "space_group": "Pmma", "property": "Mössbauer parameters", "of": {"nucleus": "193Ir"}, "method": {"name": "r²SCAN", "program": "dft", "known_error": "These runs use's own PAW data, which differ from the ground state's."}, "notes": ["Spin–orbit coupling is left out, which can move the gradients at and beside Ir and In. In our tests it moved some heavy elements' by next to nothing, and Bi's in Bi₂Se₃ by over half.", "Where the asymmetry is near 1, the signs and Vzz's axis say little."], "values": {"sites": {"Ir": {"isomer_shift_mm_per_s": -0.45, "quadrupole_splitting_mm_per_s": -0.35, "Vzz_1e21_V_per_m2": -2.03, "asymmetry": 0.86, "Vzz_axis": "along a"}}}, "structure": {"cell": {"a": 8.701, "b": 4.41, "c": 8.017}, "sites": [["Ba", "2e", 0.25, 0, 0.3947], ["Ir", "2e", 0.25, 0, 0.819], ["In", "2a", 0, 0, 0], ["In", "2f", 0.25, 0.5, 0.056], ["In", "4j", 0.0696, 0.5, 0.7045]], "relaxed_in": "r²SCAN", "starting_structure": "a measured one from the Crystallography Open Database"}, "ground_state": {"method": "r²SCAN", "program": "dft", "energy_above_hull_meV_per_atom": 2, "magnetic_order": "none"}, "notes_on_the_results": {"notes": ["The parameters are for atoms at rest. Velocities are for the γ ray of 73 keV. The splitting has the sign of eQVzz, for the ground level's tabulated quadrupole moment Q of +751 mb (Stone, IAEA, INDC(NDS)-0833, 2021).", "At Ir, a coarser mesh of k-points changes the quadrupole splitting by 0.04 mm/s.", "By Löwdin's projections in the DFT code, Ir's d orbitals hold 8.20 electrons, and dxy + dx²−y² − (dxz + dyz)/2 − dz² is +0.06, with z along the axis of Vzz. These counts move charge from anions to cations, so they compare only between sites with like neighbours, and to about 0.03 electron. A positive imbalance makes Vzz more positive, but uneven p orbitals, which aren't counted, often outweigh it.", "The isomer shift is against Ir metal, from the density at the nucleus by a straight line that is fitted to the measured shifts of 7 sites. So few sites make the known error itself unsure, and five of them are complex ions, which we calculated in salts of our own choice."]}, "run_times": {"this_property": ["r²SCAN single point with electric field gradients (12 atoms, 648 k-points): 1.9 min on 4 vCPUs (Intel Xeon).", "r²SCAN single point with electric field gradients on a coarser k-mesh as a check (12 atoms, 300 k-points): 28 s on 4 vCPUs (Intel Xeon).", "r²SCAN single point (12 atoms, 300 k-points): 13 s on 16 vCPUs (AMD EPYC).", "Together these used 13 vCPU-minutes."]}}